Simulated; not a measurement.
{"material": "monolayer SnSe on Ru(10-10)", "family": "contacts to monolayer semiconductors", "design": {"channel": "SnSe", "contact": "Ru", "face": "(10-10)"}, "system": "monolayer SnSe on Ru(10-10)", "channel": "SnSe", "contact": "Ru", "contact_structure": "hcp", "contact_face": "(10-10)", "method": "One unstrained sheet on a slab of the contact, relaxed in r²SCAN+rVV10 by our DFT code, with 0.1 eV of Gaussian smearing, from a structure that the learned potential PET-MAD had chosen and relaxed. The free sheet's HSE06 band edges, with spin–orbit shifts from r²SCAN in VASP, are placed by the electrostatic potential at the sheet's innermost atoms. The values are the cells' weighted mean.", "check_against_measurements": {"summary": "Against published spectra of 18 monolayers on clean conductors (such as those of Bruix et al.), hole barriers were 0.20 eV off (root mean square, and 0.64 at worst), and the change from one channel to another 0.13 eV off, while three monolayer transistors' electron barriers (Xing et al. and Liu et al.) were 0.16 to 0.63 eV under the calculated ones. The change from one contact to another is much less sure: in those spectra it was 0.23 eV off, no better than predicting no change (0.20), and in devices, mostly of thicker flakes that were calculated as one sheet, it was 0.34 eV off against 0.42, a gain that rests on one laboratory's series, with only 5 of 14 large calculated changes measured at half their size or more. One more measured contact gave no result, as its relaxation didn't settle. A later comparison, with one spectrum each of MoSSe, WSSe, PtTe₂, phosphorene, arsenene and PbI₂ (such as that of Sakano et al.), was worse: their hole barriers were 0.38 eV off (0.73 for phosphorene), and a change of channel 0.41 eV, against 0.73 for predicting none. Beyond those, only the dichalcogenides of Mo and W, PtSe₂, InSe and GaSe were compared. The other properties, the metallic compounds and most of the other contacts weren't.", "properties": {"electron barrier": {"bar": "missed, with an error of 0.23 eV in a change of contact in spectra, against 0.20 for predicting no change, though it met the bar in devices and, over all the spectra, for a change of channel", "least_change_taken_as_resolved": "0.45 eV"}, "hole barrier": {"bar": "missed, with an error of 0.23 eV in a change of contact in spectra, against 0.20 for predicting no change, though it met the bar in devices and, over all the spectra, for a change of channel", "least_change_taken_as_resolved": "0.45 eV"}}, "failed": {"a barrier's change between two contacts, against spectra": "an error in a change of 0.23 eV, against a bar of 0.40 and 0.20 for predicting no change, though it beat that against devices"}}, "limits": "This is an ideal, clean and static contact to an undoped sheet, unlike a metal that is evaporated straight onto one. The free sheet's edges are moved rigidly, which leaves out the contact's screening of the gap and the mixing of their states. Barriers read from transistors can be far lower. Only pure Fe, Co and Ni have spin, and no charge density wave is looked for, though a contact's free top layer can relax into one. The sheet can shift one thin slab's work function by up to about 0.3 eV.", "caution": "Some of these results are doubtful; see the notes after them.", "definitions": "The electron barrier is the sheet's conduction edge less the Fermi level, and the hole barrier the Fermi level less its valence edge. The spacing is between the two facing planes of atoms. The work of separation parts the two without letting either relax.", "free_sheet": {"structure": "puckered", "lattice_A": [4.163, 4.5], "ionisation_energy_eV": 4.752, "electron_affinity_eV": 3.206}, "values": {"electron_barrier_eV": 0.388, "hole_barrier_eV": 1.157, "work_function_of_slab_underside_eV": 4.872, "vacuum_level_change_on_adding_sheet_eV": -0.978, "rigid_work_of_separation_J_per_m2": 2.793, "spacing_between_outer_planes_A": 1.658}, "cells": [{"contact_thickness": "8 planes", "contact_strains": [0.0014, -0.021], "area_A2": 56.21, "weight": 0.5, "values": {"electron_barrier_eV": 0.383, "hole_barrier_eV": 1.162, "work_function_of_slab_underside_eV": 4.87, "vacuum_level_change_on_adding_sheet_eV": -0.978, "rigid_work_of_separation_J_per_m2": 2.839, "spacing_between_outer_planes_A": 1.658}, "largest_force_eV_per_A": 0.016, "structure_from_learned_potential": {"cell_A": [[4.163, 0.0, 0.0], [0.0, 13.501, 0.0], [0.0, 0.0, 27.057]], "symbols": ["Sn", "Sn", "Se", "Se", "Sn", "Sn", "Se", "Se", "Sn", "Sn", "Se", "Se", "Ru", "Ru", "Ru", "Ru", "Ru", "Ru", "Ru", "Ru", "Ru", "Ru", "Ru", "Ru", "Ru", "Ru", "Ru", "Ru", "Ru", "Ru", "Ru", "Ru", "Ru", "Ru", "Ru", "Ru", "Ru", "Ru", "Ru", "Ru", "Ru", "Ru", "Ru", "Ru", "Ru", "Ru", "Ru", "Ru", "Ru", "Ru", "Ru", "Ru"], "positions_A": [[2.321, 12.768, 16.579], [4.41, 14.949, 19.593], [2.393, 13.134, 19.42], [4.839, 15.019, 16.824], [2.411, 17.565, 16.411], [4.257, 19.637, 19.535], [2.317, 17.713, 19.032], [4.739, 20.19, 16.854], [2.316, 22.34, 16.577], [4.462, 23.835, 20.057], [2.417, 22.043, 19.731], [4.661, 24.321, 17.301], [0.02, 0.023, 14.786], [-0.018, 2.686, 14.764], [0.017, 5.416, 14.81], [0.009, 8.083, 14.722], [0.006, 10.789, 14.778], [2.085, 12.134, 13.916], [2.094, 1.35, 13.905], [2.072, 4.052, 13.849], [2.098, 6.741, 13.907], [2.083, 9.463, 13.901], [0.0, 12.151, 12.399], [0.0, 1.35, 12.399], [0.0, 4.05, 12.399], [0.0, 6.75, 12.399], [0.0, 9.45, 12.399], [2.082, 10.801, 11.612], [2.082, 13.501, 11.612], [2.082, 2.7, 11.612], [2.082, 5.4, 11.612], [2.082, 8.1, 11.612], [0.0, 10.801, 10.022], [0.0, 13.501, 10.022], [0.0, 2.7, 10.022], [0.0, 5.4, 10.022], [0.0, 8.1, 10.022], [2.082, 9.45, 9.228], [2.082, 12.151, 9.228], [2.082, 1.35, 9.228], [2.082, 4.05, 9.228], [2.082, 6.75, 9.228], [0.0, 9.45, 7.698], [0.0, 12.151, 7.698], [0.0, 1.35, 7.698], [0.0, 4.05, 7.698], [0.0, 6.75, 7.698], [2.082, 8.1, 7.0], [2.082, 10.801, 7.0], [2.082, 13.501, 7.0], [2.082, 2.7, 7.0], [2.082, 5.4, 7.0]]}, "structure_after_dft": {"cell_A": [[4.163, 0.0, 0.0], [0.0, 13.501, 0.0], [0.0, 0.0, 27.057]], "symbols": ["Sn", "Sn", "Se", "Se", "Sn", "Sn", "Se", "Se", "Sn", "Sn", "Se", "Se", "Ru", "Ru", "Ru", "Ru", "Ru", "Ru", "Ru", "Ru", "Ru", "Ru", "Ru", "Ru", "Ru", "Ru", "Ru", "Ru", "Ru", "Ru", "Ru", "Ru", "Ru", "Ru", "Ru", "Ru", "Ru", "Ru", "Ru", "Ru", "Ru", "Ru", "Ru", "Ru", "Ru", "Ru", "Ru", "Ru", "Ru", "Ru", "Ru", "Ru"], "positions_A": [[2.338, 12.759, 16.5], [4.453, 14.853, 19.592], [2.452, 13.055, 19.348], [4.88, 14.989, 16.822], [2.426, 17.531, 16.382], [4.276, 19.545, 19.524], [2.352, 17.655, 18.994], [4.816, 20.136, 16.838], [2.312, 22.3, 16.49], [4.486, 23.759, 20.005], [2.463, 21.988, 19.612], [4.809, 24.266, 17.262], [0.042, 0.026, 14.801], [0.012, 2.704, 14.792], [0.014, 5.394, 14.814], [0.026, 8.073, 14.762], [-0.061, 10.79, 14.829], [2.066, 12.131, 13.895], [2.105, 1.361, 13.916], [2.068, 4.056, 13.831], [2.101, 6.736, 13.919], [2.064, 9.476, 13.888], [0.0, 12.151, 12.426], [0.0, 1.35, 12.426], [0.0, 4.05, 12.426], [0.0, 6.75, 12.426], [0.0, 9.45, 12.426], [2.082, 10.801, 11.629], [2.082, 13.501, 11.629], [2.082, 2.7, 11.629], [2.082, 5.4, 11.629], [2.082, 8.1, 11.629], [0.0, 10.801, 10.037], [0.0, 13.501, 10.037], [0.0, 2.7, 10.037], [0.0, 5.4, 10.037], [0.0, 8.1, 10.037], [2.082, 9.45, 9.241], [2.082, 12.151, 9.241], [2.082, 1.35, 9.241], [2.082, 4.05, 9.241], [2.082, 6.75, 9.241], [0.0, 9.45, 7.712], [0.0, 12.151, 7.712], [0.0, 1.35, 7.712], [0.0, 4.05, 7.712], [0.0, 6.75, 7.712], [2.082, 8.1, 6.976], [2.082, 10.801, 6.976], [2.082, 13.501, 6.976], [2.082, 2.7, 6.976], [2.082, 5.4, 6.976]]}}, {"contact_thickness": "10 planes", "contact_strains": [0.0014, -0.021], "area_A2": 56.21, "weight": 0.5, "values": {"electron_barrier_eV": 0.393, "hole_barrier_eV": 1.152, "work_function_of_slab_underside_eV": 4.874, "vacuum_level_change_on_adding_sheet_eV": -0.978, "rigid_work_of_separation_J_per_m2": 2.748, "spacing_between_outer_planes_A": 1.659}, "largest_force_eV_per_A": 0.017, "structure_from_learned_potential": {"cell_A": [[4.163, 0.0, 0.0], [0.0, 13.501, 0.0], [0.0, 0.0, 29.412]], "symbols": ["Sn", "Sn", "Se", "Se", "Sn", "Sn", "Se", "Se", "Sn", "Sn", "Se", "Se", "Ru", "Ru", "Ru", "Ru", "Ru", "Ru", "Ru", "Ru", "Ru", "Ru", "Ru", "Ru", "Ru", "Ru", "Ru", "Ru", "Ru", "Ru", "Ru", "Ru", "Ru", "Ru", "Ru", "Ru", "Ru", "Ru", "Ru", "Ru", "Ru", "Ru", "Ru", "Ru", "Ru", "Ru", "Ru", "Ru", "Ru", "Ru", "Ru", "Ru", "Ru", "Ru", "Ru", "Ru", "Ru", "Ru", "Ru", "Ru", "Ru", "Ru"], "positions_A": [[1.848, 6.139, 18.94], [3.871, 7.625, 22.412], [1.755, 5.833, 22.071], [3.675, 8.119, 19.658], [1.847, 10.066, 18.935], [3.928, 12.234, 21.953], [1.783, 10.422, 21.774], [3.503, 12.309, 19.186], [1.761, 14.857, 18.768], [4.066, 16.927, 21.888], [1.859, 15.01, 21.387], [3.596, 17.489, 19.21], [0.021, -0.014, 17.126], [-0.009, 2.715, 17.166], [-0.001, 5.382, 17.079], [0.004, 8.088, 17.133], [-0.012, 10.823, 17.141], [2.074, 12.151, 16.261], [2.096, 1.351, 16.205], [2.072, 4.04, 16.264], [2.087, 6.762, 16.258], [2.084, 9.434, 16.27], [0.0, 12.151, 14.758], [0.0, 1.35, 14.758], [0.0, 4.05, 14.758], [0.0, 6.75, 14.758], [0.0, 9.45, 14.758], [2.082, 10.801, 13.968], [2.082, 13.501, 13.968], [2.082, 2.7, 13.968], [2.082, 5.4, 13.968], [2.082, 8.1, 13.968], [0.0, 10.801, 12.392], [0.0, 13.501, 12.392], [0.0, 2.7, 12.392], [0.0, 5.4, 12.392], [0.0, 8.1, 12.392], [2.082, 9.45, 11.601], [2.082, 12.151, 11.601], [2.082, 1.35, 11.601], [2.082, 4.05, 11.601], [2.082, 6.75, 11.601], [0.0, 9.45, 10.019], [0.0, 12.151, 10.019], [0.0, 1.35, 10.019], [0.0, 4.05, 10.019], [0.0, 6.75, 10.019], [2.082, 8.1, 9.23], [2.082, 10.801, 9.23], [2.082, 13.501, 9.23], [2.082, 2.7, 9.23], [2.082, 5.4, 9.23], [0.0, 8.1, 7.698], [0.0, 10.801, 7.698], [0.0, 13.501, 7.698], [0.0, 2.7, 7.698], [0.0, 5.4, 7.698], [2.082, 6.75, 7.0], [2.082, 9.45, 7.0], [2.082, 12.151, 7.0], [2.082, 1.35, 7.0], [2.082, 4.05, 7.0]]}, "structure_after_dft": {"cell_A": [[4.163, 0.0, 0.0], [0.0, 13.501, 0.0], [0.0, 0.0, 29.412]], "symbols": ["Sn", "Sn", "Se", "Se", "Sn", "Sn", "Se", "Se", "Sn", "Sn", "Se", "Se", "Ru", "Ru", "Ru", "Ru", "Ru", "Ru", "Ru", "Ru", "Ru", "Ru", "Ru", "Ru", "Ru", "Ru", "Ru", "Ru", "Ru", "Ru", "Ru", "Ru", "Ru", "Ru", "Ru", "Ru", "Ru", "Ru", "Ru", "Ru", "Ru", "Ru", "Ru", "Ru", "Ru", "Ru", "Ru", "Ru", "Ru", "Ru", "Ru", "Ru", "Ru", "Ru", "Ru", "Ru", "Ru", "Ru", "Ru", "Ru", "Ru", "Ru"], "positions_A": [[1.858, 6.082, 18.844], [3.834, 7.567, 22.344], [1.693, 5.79, 21.947], [3.503, 8.068, 19.601], [1.836, 10.077, 18.853], [3.877, 12.151, 21.957], [1.713, 10.356, 21.716], [3.468, 12.296, 19.183], [1.744, 14.816, 18.733], [4.062, 16.845, 21.88], [1.815, 14.956, 21.346], [3.533, 17.43, 19.194], [-0.013, 0.003, 17.138], [-0.015, 2.694, 17.166], [-0.032, 5.378, 17.12], [0.066, 8.09, 17.172], [-0.046, 10.821, 17.16], [2.061, 12.16, 16.263], [2.095, 1.356, 16.179], [2.063, 4.033, 16.264], [2.097, 6.775, 16.23], [2.095, 9.432, 16.236], [0.0, 12.151, 14.773], [0.0, 1.35, 14.773], [0.0, 4.05, 14.773], [0.0, 6.75, 14.773], [0.0, 9.45, 14.773], [2.082, 10.801, 13.98], [2.082, 13.501, 13.98], [2.082, 2.7, 13.98], [2.082, 5.4, 13.98], [2.082, 8.1, 13.98], [0.0, 10.801, 12.403], [0.0, 13.501, 12.403], [0.0, 2.7, 12.403], [0.0, 5.4, 12.403], [0.0, 8.1, 12.403], [2.082, 9.45, 11.613], [2.082, 12.151, 11.613], [2.082, 1.35, 11.613], [2.082, 4.05, 11.613], [2.082, 6.75, 11.613], [0.0, 9.45, 10.043], [0.0, 12.151, 10.043], [0.0, 1.35, 10.043], [0.0, 4.05, 10.043], [0.0, 6.75, 10.043], [2.082, 8.1, 9.255], [2.082, 10.801, 9.255], [2.082, 13.501, 9.255], [2.082, 2.7, 9.255], [2.082, 5.4, 9.255], [0.0, 8.1, 7.711], [0.0, 10.801, 7.711], [0.0, 13.501, 7.711], [0.0, 2.7, 7.711], [0.0, 5.4, 7.711], [2.082, 6.75, 6.986], [2.082, 9.45, 6.986], [2.082, 12.151, 6.986], [2.082, 1.35, 6.986], [2.082, 4.05, 6.986]]}}], "notes_on_the_results": {"notes": ["a bond in the sheet has changed by over 10%, so the barriers only say where the free sheet's edges would lie"]}, "run_times": ["starting structure from the learned potential PET-MAD, 2 runs (52 to 62 atoms): 59 to 63 s each on 16 vCPUs (AMD EPYC).", "r²SCAN+rVV10 relaxation in our DFT code, 2 runs (52 to 62 atoms): 528 to 645 s each on 16 vCPUs (AMD EPYC).", "r²SCAN+rVV10 single point in our DFT code, 2 runs (52 to 62 atoms): 187 to 231 s each on 16 vCPUs (AMD EPYC, Intel Xeon).", "r²SCAN+rVV10 single points on the whole and its two parts in our DFT code, 2 runs (52 to 62 atoms): 169 to 197 s each on 16 vCPUs (AMD EPYC)."]}